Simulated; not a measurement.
{"material": "amorphous Ga₀.₇P₀.₃O₁.₈ on Si", "family": "amorphous insulators on silicon, germanium and other cubic channels", "design": {"channel": "Si", "host": "Ga", "guest": "P", "share": 0.3, "nitrogen": 0}, "what": "one periodic stack of amorphous Ga₀.₇P₀.₃O₁.₈ and Si(001), with two interfaces", "formula": "Ga32O99P14Si88", "method": "A stack is periodic, with two abrupt interfaces on Si(001), and has no native oxide, interlayer, hydrogen or fixed charge. The insulator has just enough extra anions to take the electrons of the faces' cut bonds. The insulator was melted and quenched between the faces by the learned potential PET-MAD, with every mass set to 25 u, under restraints that keep the channel whole, its back bonds free of anions, the anions apart and the film unpolarised. Then r²SCAN relaxed it for up to about eight steps at one k-point, with the channel's inner planes held, and lined up the two sides by the potentials at their atoms. The insulator's edges are medians over 6 cells of the glass alone, which PET-MAD quenched and r²SCAN relaxed. They are from PBE0 with 1/ε∞ of exact exchange, in one snapshot of PET-MAD's zero-point and 300 K vibrations. The channel's edges are HSE06's at r²SCAN's lattice, with the valence edge raised as spin–orbit coupling raises r²SCAN's. The code is our DFT code, but for the channel's lattice and spin–orbit shift and the glass's ε∞, which are VASP's.", "check_against_measurements": {"summary": "This method failed its check, against internal photoemission from one group on 12 channels and photoemission from seven groups on silicon. Between channels, a change in the insulator's conduction edge over the channel's valence edge was 0.68 eV off (root mean square), where 0.5 was allowed and predicting no change gives 0.70. A change of insulator was 0.69 eV off for electrons, against 0.64, and 0.87 for holes, against 0.92. Without silica, both were about twice as far off as predicting no change. Against internal photoemission, the conduction edges of insulators other than silica lay 0.5 eV too low on silicon, on average, and 0.5 eV too high on germanium. Barriers for holes were 0.7 eV too high on average, and Al₂O₃'s and HfO₂'s on silicon 0.9 to 2.3 eV too high. Nine of the alloy channels weren't compared, SiGe among them. The channel's gap, which the barrier for electrons subtracts, is unchecked, as are the density, the permittivity and the bonds.", "properties": {}}, "caveats": ["The potential feels no long-range field, and it sets where the ions near the interface end up, and so the interface's dipole. Melting eight pairs again in r²SCAN moved their mean barriers by up to 0.7 eV, and the standard errors leave that out.", "A stack has a gap if r²SCAN gives it over 0.3 eV at its one k-point. The others are averaged in, and the mean is unsound if they are the majority.", "By our own rule, a cell is partly crystallised if its cations' strongest Bragg peak is over half a perfect crystal's. Glassy ones have 0.15 to 0.4 of it, and some lie between.", "The hybrid's gaps of these glasses can miss those of real films by about 2 eV either way. Silica's is 9.9 eV against a measured 8.9 (Afanas'ev and Stesmans, 2000)."], "this_stack": {"electron_barrier_ev": null, "hole_barrier_ev": null, "r2scan_gap_at_one_k_point_ev": 0.102}, "mean_of_all_stacks": {"electron_barrier_ev": null, "hole_barrier_ev": null, "percent_with_a_gap": 30.0}, "partly_crystallised": false, "strongest_bragg_peak_of_the_cations": 0.194, "mean_atom_of_the_channel_faces": {"bonds_to_insulator_anions": 2.125, "bonds_to_insulator_cations": 0.0, "bonds_along_the_face": 0.0, "share_with_under_four_bonds": 0.0}, "largest_force_left_ev_angstrom": 0.075, "quench_ps": 14.7, "structure_from_learned_potential": {"lattice_angstrom": [[10.88, 0.0, 0.0], [0.0, 10.88, 0.0], [0.0, 0.0, 32.256]], "sites_fractional": [["Si", 0.9636, 0.9707, 0.4134], ["Si", 0.2511, 0.2458, 0.4211], ["Si", 0.0119, 0.5232, 0.4241], ["Si", 0.2299, 0.7229, 0.4241], ["Si", 0.5198, 0.0227, 0.4182], ["Si", 0.7232, 0.2332, 0.4244], ["Si", 0.5361, 0.5369, 0.4214], ["Si", 0.7458, 0.7579, 0.4209], ["Si", 0.1188, 0.3746, 0.3823], ["Si", 0.3783, 0.13, 0.3775], ["Si", 0.1299, 0.8732, 0.381], ["Si", 0.3769, 0.6254, 0.3812], ["Si", 0.6251, 0.3778, 0.3808], ["Si", 0.8667, 0.1315, 0.3788], ["Si", 0.6227, 0.8774, 0.3772], ["Si", 0.8721, 0.6264, 0.3803], ["Si", 0.9989, 0.2512, 0.338], ["Si", 0.2514, 1.0, 0.3381], ["Si", 0.0012, 0.7489, 0.338], ["Si", 0.2498, 0.4974, 0.3392], ["Si", 0.5017, 0.256, 0.3368], ["Si", 0.749, 0.0016, 0.3362], ["Si", 0.4966, 0.7506, 0.3373], ["Si", 0.7519, 0.499, 0.338], ["Si", 0.125, 0.125, 0.2951], ["Si", 0.375, 0.375, 0.2951], ["Si", 0.125, 0.625, 0.2951], ["Si", 0.375, 0.875, 0.2951], ["Si", 0.625, 0.125, 0.2951], ["Si", 0.875, 0.375, 0.2951], ["Si", 0.625, 0.625, 0.2951], ["Si", 0.875, 0.875, 0.2951], ["Si", 0.0, 0.0, 0.253], ["Si", 0.25, 0.25, 0.253], ["Si", 0.0, 0.5, 0.253], ["Si", 0.25, 0.75, 0.253], ["Si", 0.5, 0.0, 0.253], ["Si", 0.75, 0.25, 0.253], ["Si", 0.5, 0.5, 0.253], ["Si", 0.75, 0.75, 0.253], ["Si", 0.125, 0.375, 0.2108], ["Si", 0.375, 0.125, 0.2108], ["Si", 0.125, 0.875, 0.2108], ["Si", 0.375, 0.625, 0.2108], ["Si", 0.625, 0.375, 0.2108], ["Si", 0.875, 0.125, 0.2108], ["Si", 0.625, 0.875, 0.2108], ["Si", 0.875, 0.625, 0.2108], ["Si", 0.0, 0.25, 0.1686], ["Si", 0.25, 0.0, 0.1686], ["Si", 0.0, 0.75, 0.1686], ["Si", 0.25, 0.5, 0.1686], ["Si", 0.5, 0.25, 0.1686], ["Si", 0.75, 0.0, 0.1686], ["Si", 0.5, 0.75, 0.1686], ["Si", 0.75, 0.5, 0.1686], ["Si", 0.125, 0.125, 0.1265], ["Si", 0.375, 0.375, 0.1265], ["Si", 0.125, 0.625, 0.1265], ["Si", 0.375, 0.875, 0.1265], ["Si", 0.625, 0.125, 0.1265], ["Si", 0.875, 0.375, 0.1265], ["Si", 0.625, 0.625, 0.1265], ["Si", 0.875, 0.875, 0.1265], ["Si", 0.0078, 0.9953, 0.0824], ["Si", 0.2486, 0.2514, 0.0834], ["Si", 0.0046, 0.5008, 0.0836], ["Si", 0.249, 0.7482, 0.0831], ["Si", 0.5025, 0.0027, 0.0831], ["Si", 0.7465, 0.2499, 0.0838], ["Si", 0.5043, 0.4998, 0.085], ["Si", 0.7471, 0.7533, 0.0843], ["Si", 0.1337, 0.3806, 0.0392], ["Si", 0.3915, 0.1445, 0.0439], ["Si", 0.1295, 0.8665, 0.0359], ["Si", 0.3842, 0.6269, 0.0439], ["Si", 0.6235, 0.3779, 0.0405], ["Si", 0.8775, 0.1244, 0.0442], ["Si", 0.6335, 0.8854, 0.0401], ["Si", 0.8732, 0.6271, 0.0442], ["Si", 0.9794, 0.2686, 0.0038], ["Si", 0.2549, 0.9229, 0.9773], ["Si", 0.9729, 0.7583, 0.997], ["Si", 0.2881, 0.4869, 0.9985], ["Si", 0.4874, 0.2739, 0.9948], ["Si", 0.7855, 0.9863, 0.9968], ["Si", 0.4916, 0.7716, 0.0025], ["Si", 0.7766, 0.4833, 0.0006], ["O", 0.5906, 0.504, 0.8977], ["O", 0.2578, 0.8998, 0.6929], ["O", 0.6972, 0.4138, 0.7317], ["O", 0.6079, 0.4975, 0.5725], ["O", 0.2894, 0.669, 0.5452], ["O", 0.8715, 0.065, 0.5998], ["Ga", 0.4524, 0.2104, 0.6853], ["Ga", 0.467, 0.9172, 0.508], ["Ga", 0.8787, 0.0009, 0.9067], ["O", 0.5654, 0.7014, 0.9668], ["O", 0.28, 0.6812, 0.7445], ["O", 0.3651, 0.1313, 0.7287], ["O", 0.096, 0.0968, 0.6649], ["Ga", 0.2569, 0.0111, 0.6473], ["O", 0.058, 0.3794, 0.8424], ["O", 0.1822, 0.2942, 0.9013], ["O", 0.5063, 0.2786, 0.4976], ["Ga", 0.1378, 0.1537, 0.9305], ["O", 0.5672, 0.2123, 0.9595], ["Ga", 0.5393, 0.1827, 0.5446], ["O", 0.5121, 0.0806, 0.8896], ["O", 0.6818, 0.2227, 0.7944], ["Ga", 0.7558, 0.3782, 0.7843], ["O", 0.7156, 0.1758, 0.554], ["O", 0.2075, 0.8338, 0.9384], ["Ga", 0.2715, 0.4597, 0.6672], ["O", 0.7742, 0.3439, 0.6287], ["O", 0.699, 0.4581, 0.8306], ["P", 0.7343, 0.5463, 0.5612], ["O", 0.9514, 0.1819, 0.8193], ["P", 0.2307, 0.7675, 0.517], ["O", 0.5105, 0.3388, 0.8534], ["O", 0.4579, 0.8979, 0.8459], ["O", 0.8844, 0.8772, 0.9836], ["O", 0.404, 0.9223, 0.6228], ["O", 0.7082, 0.3081, 0.8913], ["Ga", 0.6979, 0.6627, 0.6465], ["O", 0.8877, 0.8485, 0.8828], ["Ga", 0.2644, 0.5161, 0.5653], ["O", 0.3953, 0.8777, 0.9855], ["O", 0.0372, 0.3582, 0.6319], ["O", 0.4171, 0.3427, 0.7698], ["Ga", 0.9087, 0.572, 0.9266], ["O", 0.9946, 0.0198, 0.4612], ["Ga", 0.8283, 0.2303, 0.5913], ["O", 0.8211, 0.6903, 0.6844], ["P", 0.4171, 0.3806, 0.4877], ["O", 0.1051, 0.0779, 0.5227], ["O", 0.4444, 0.8397, 0.7575], ["O", 0.1897, 0.5226, 0.8808], ["Ga", 0.2759, 0.2816, 0.7479], ["O", 0.9623, 0.2861, 0.5613], ["O", 0.1242, 0.6207, 0.4315], ["O", 0.3397, 0.4199, 0.5241], ["O", 0.8665, 0.862, 0.4165], ["O", 0.7286, 0.6357, 0.5224], ["Ga", 0.2319, 0.0311, 0.5556], ["O", 0.506, 0.6271, 0.7337], ["O", 0.9576, 0.4874, 0.4683], ["Ga", 0.6511, 0.1563, 0.9135], ["Ga", 0.0005, 0.0041, 0.6291], ["O", 0.8655, 0.6245, 0.8741], ["Ga", 0.7167, 0.0059, 0.5697], ["O", 0.7631, 0.0432, 0.9489], ["O", 0.0332, 0.7434, 0.7113], ["O", 0.2853, 0.7463, 0.4717], ["Ga", 0.1722, 0.9158, 0.8882], ["O", 0.1865, 0.1416, 0.4523], ["O", 0.2476, 0.0627, 0.9603], ["P", 0.0701, 0.125, 0.4807], ["Ga", 0.2405, 0.6613, 0.9149], ["O", 0.628, 0.9946, 0.6186], ["Ga", 0.1977, 0.7348, 0.6973], ["Ga", 0.5462, 0.4763, 0.7118], ["P", 0.4243, 0.0304, 0.8574], ["O", 0.3071, 0.8909, 0.529], ["O", 0.9259, 0.3793, 0.7808], ["O", 0.9024, 0.2427, 0.7037], ["Ga", 0.3409, 0.2576, 0.5967], ["O", 0.5218, 0.982, 0.6859], ["O", 0.0491, 0.029, 0.9002], ["P", 0.4122, 0.7003, 0.7592], ["O", 0.0035, 0.6848, 0.9543], ["Ga", 0.3916, 0.961, 0.723], ["P", 0.0713, 0.3406, 0.586], ["P", 0.0172, 0.2976, 0.8045], ["P", 0.6924, 0.7733, 0.5153], ["O", 0.6364, 0.6418, 0.4301], ["Ga", 0.7614, 0.3069, 0.6875], ["O", 0.4144, 0.3885, 0.6901], ["O", 0.8761, 0.3726, 0.9938], ["O", 0.5801, 0.785, 0.6461], ["O", 0.4319, 0.1043, 0.8164], ["O", 0.611, 0.52, 0.6591], ["P", 0.8041, 0.7477, 0.8642], ["O", 0.3834, 0.3777, 0.9819], ["O", 0.0985, 0.7887, 0.5187], ["O", 0.1856, 0.3415, 0.7016], ["O", 0.9304, 0.873, 0.6565], ["O", 0.156, 0.9677, 0.6022], ["O", 0.7674, 0.5458, 0.9552], ["P", 0.9107, 0.7951, 0.6956], ["O", 0.8007, 0.7638, 0.8163], ["O", 0.4049, 0.6835, 0.8968], ["Ga", 0.6062, 0.3874, 0.6207], ["O", 0.1729, 0.2444, 0.5826], ["O", 0.4871, 0.4914, 0.4687], ["P", 0.5326, 0.9187, 0.6421], ["O", 0.7412, 0.8025, 0.4723], ["O", 0.1033, 0.4633, 0.5649], ["O", 0.3402, 0.1633, 0.6454], ["O", 0.3615, 0.1363, 0.5544], ["O", 0.7846, 0.6211, 0.5979], ["O", 0.2041, 0.7705, 0.8617], ["O", 0.8518, 0.8719, 0.7309], ["O", 0.7686, 0.0833, 0.8733], ["O", 0.0011, 0.4331, 0.9153], ["P", 0.6284, 0.4027, 0.8686], ["O", 0.0028, 0.245, 0.4805], ["O", 0.763, 0.3005, 0.4662], ["Ga", 0.3699, 0.7561, 0.847], ["O", 0.2276, 0.6162, 0.6603], ["O", 0.6246, 0.1216, 0.4337], ["Ga", 0.5068, 0.251, 0.8054], ["O", 0.8152, 0.4449, 0.5441], ["O", 0.5104, 0.2794, 0.5917], ["O", 0.5717, 0.0193, 0.5333], ["O", 0.3301, 0.3399, 0.4516], ["O", 0.757, 0.8526, 0.5476], ["O", 0.674, 0.7567, 0.8823], ["Ga", 0.0512, 0.2548, 0.6796], ["Ga", 0.8166, 0.9052, 0.7849], ["O", 0.6066, 0.2542, 0.6725], ["O", 0.0091, 0.1957, 0.9618], ["O", 0.4217, 0.66, 0.8046], ["O", 0.2884, 0.0335, 0.8724], ["Ga", 0.5668, 0.6605, 0.9134], ["O", 0.2377, 0.5707, 0.9619], ["O", 0.1337, 0.2646, 0.7807], ["P", 0.1115, 0.4093, 0.8875], ["Ga", 0.8859, 0.3657, 0.4976], ["Ga", 0.7929, 0.1072, 0.8175], ["O", 0.5522, 0.7732, 0.5169], ["O", 0.4423, 0.9615, 0.4552], ["O", 0.318, 0.4296, 0.6113]]}, "structure_after_r2scan": {"lattice_angstrom": [[10.88, 0.0, 0.0], [0.0, 10.88, 0.0], [0.0, 0.0, 32.256]], "sites_fractional": [["Si", 0.9588, 0.9732, 0.4147], ["Si", 0.2478, 0.2462, 0.42], ["Si", 0.0083, 0.5247, 0.4208], ["Si", 0.227, 0.7196, 0.424], ["Si", 0.5139, 0.0183, 0.4176], ["Si", 0.7196, 0.2234, 0.4229], ["Si", 0.536, 0.5348, 0.4221], ["Si", 0.7446, 0.7575, 0.4214], ["Si", 0.1164, 0.374, 0.3816], ["Si", 0.3748, 0.1291, 0.3774], ["Si", 0.1278, 0.8755, 0.3833], ["Si", 0.3764, 0.6242, 0.3821], ["Si", 0.6246, 0.376, 0.3817], ["Si", 0.8632, 0.1272, 0.3773], ["Si", 0.6203, 0.8754, 0.3778], ["Si", 0.8699, 0.6296, 0.379], ["Si", 0.9973, 0.2488, 0.3375], ["Si", 0.2488, 0.9982, 0.3381], ["Si", 0.0018, 0.7514, 0.338], ["Si", 0.2497, 0.4969, 0.3391], ["Si", 0.5011, 0.2552, 0.337], ["Si", 0.7456, 0.9977, 0.3356], ["Si", 0.4961, 0.7488, 0.3373], ["Si", 0.7507, 0.4981, 0.3378], ["Si", 0.125, 0.125, 0.2951], ["Si", 0.375, 0.375, 0.2951], ["Si", 0.125, 0.625, 0.2951], ["Si", 0.375, 0.875, 0.2951], ["Si", 0.625, 0.125, 0.2951], ["Si", 0.875, 0.375, 0.2951], ["Si", 0.625, 0.625, 0.2951], ["Si", 0.875, 0.875, 0.2951], ["Si", 0.0, 0.0, 0.253], ["Si", 0.25, 0.25, 0.253], ["Si", 0.0, 0.5, 0.253], ["Si", 0.25, 0.75, 0.253], ["Si", 0.5, 0.0, 0.253], ["Si", 0.75, 0.25, 0.253], ["Si", 0.5, 0.5, 0.253], ["Si", 0.75, 0.75, 0.253], ["Si", 0.125, 0.375, 0.2108], ["Si", 0.375, 0.125, 0.2108], ["Si", 0.125, 0.875, 0.2108], ["Si", 0.375, 0.625, 0.2108], ["Si", 0.625, 0.375, 0.2108], ["Si", 0.875, 0.125, 0.2108], ["Si", 0.625, 0.875, 0.2108], ["Si", 0.875, 0.625, 0.2108], ["Si", 0.0, 0.25, 0.1686], ["Si", 0.25, 0.0, 0.1686], ["Si", 0.0, 0.75, 0.1686], ["Si", 0.25, 0.5, 0.1686], ["Si", 0.5, 0.25, 0.1686], ["Si", 0.75, 0.0, 0.1686], ["Si", 0.5, 0.75, 0.1686], ["Si", 0.75, 0.5, 0.1686], ["Si", 0.125, 0.125, 0.1265], ["Si", 0.375, 0.375, 0.1265], ["Si", 0.125, 0.625, 0.1265], ["Si", 0.375, 0.875, 0.1265], ["Si", 0.625, 0.125, 0.1265], ["Si", 0.875, 0.375, 0.1265], ["Si", 0.625, 0.625, 0.1265], ["Si", 0.875, 0.875, 0.1265], ["Si", 0.007, 0.9939, 0.0826], ["Si", 0.2476, 0.2499, 0.084], ["Si", 0.0046, 0.4993, 0.0837], ["Si", 0.2491, 0.7468, 0.0832], ["Si", 0.5043, 0.999, 0.0835], ["Si", 0.7469, 0.2484, 0.0842], ["Si", 0.5036, 0.4997, 0.085], ["Si", 0.7488, 0.7512, 0.0846], ["Si", 0.1308, 0.3755, 0.0398], ["Si", 0.3933, 0.143, 0.0457], ["Si", 0.1251, 0.8614, 0.0365], ["Si", 0.3814, 0.6239, 0.0435], ["Si", 0.6226, 0.375, 0.0414], ["Si", 0.875, 0.1207, 0.0445], ["Si", 0.6326, 0.8798, 0.0405], ["Si", 0.8717, 0.6235, 0.0442], ["Si", 0.9763, 0.2644, 0.0046], ["Si", 0.2509, 0.9174, 0.9793], ["Si", 0.9708, 0.753, 0.9968], ["Si", 0.2832, 0.4809, 0.0003], ["Si", 0.485, 0.2716, 0.9961], ["Si", 0.7828, 0.9803, 0.9983], ["Si", 0.4892, 0.7685, 0.003], ["Si", 0.7746, 0.4797, 0.0016], ["O", 0.5809, 0.4879, 0.8996], ["O", 0.2387, 0.8805, 0.693], ["O", 0.6816, 0.4034, 0.7317], ["O", 0.6102, 0.4857, 0.5671], ["O", 0.2733, 0.656, 0.5461], ["O", 0.8505, 0.0449, 0.6036], ["Ga", 0.4442, 0.1931, 0.6897], ["Ga", 0.4594, 0.9007, 0.5062], ["Ga", 0.8663, 0.9882, 0.9082], ["O", 0.561, 0.7022, 0.9658], ["O", 0.2585, 0.6666, 0.7477], ["O", 0.3444, 0.104, 0.7295], ["O", 0.0833, 0.0854, 0.6655], ["Ga", 0.243, 0.998, 0.6484], ["O", 0.0572, 0.368, 0.8397], ["O", 0.1689, 0.2807, 0.9002], ["O", 0.5009, 0.2719, 0.4991], ["Ga", 0.128, 0.1421, 0.931], ["O", 0.5602, 0.2076, 0.96], ["Ga", 0.5262, 0.1704, 0.5452], ["O", 0.4956, 0.0669, 0.8929], ["O", 0.666, 0.2112, 0.7962], ["Ga", 0.738, 0.3665, 0.7846], ["O", 0.6998, 0.1617, 0.5566], ["O", 0.2065, 0.8247, 0.9408], ["Ga", 0.2633, 0.4367, 0.6679], ["O", 0.737, 0.3154, 0.6341], ["O", 0.6823, 0.4479, 0.8307], ["P", 0.7392, 0.5349, 0.558], ["O", 0.9319, 0.1733, 0.8253], ["P", 0.2226, 0.7569, 0.5171], ["O", 0.4924, 0.3312, 0.8529], ["O", 0.4448, 0.882, 0.8495], ["O", 0.8827, 0.8734, 0.9833], ["O", 0.3846, 0.9069, 0.6227], ["O", 0.692, 0.2906, 0.8889], ["Ga", 0.6898, 0.6543, 0.6426], ["O", 0.8736, 0.8365, 0.8838], ["Ga", 0.2524, 0.5007, 0.5648], ["O", 0.3931, 0.8779, 0.9879], ["O", 0.0464, 0.3607, 0.638], ["O", 0.3948, 0.3169, 0.7702], ["Ga", 0.902, 0.5637, 0.9264], ["O", 0.9765, 0.0432, 0.461], ["Ga", 0.8064, 0.2095, 0.5963], ["O", 0.7996, 0.6877, 0.684], ["P", 0.4145, 0.3754, 0.4876], ["O", 0.1074, 0.0647, 0.5209], ["O", 0.4232, 0.8227, 0.7608], ["O", 0.1816, 0.5094, 0.8817], ["Ga", 0.2562, 0.2482, 0.7506], ["O", 0.9473, 0.2684, 0.5745], ["O", 0.1212, 0.6179, 0.4324], ["O", 0.3352, 0.4126, 0.524], ["O", 0.8676, 0.8606, 0.4211], ["O", 0.732, 0.6282, 0.5208], ["Ga", 0.2265, 0.0166, 0.5561], ["O", 0.4835, 0.6121, 0.7343], ["O", 0.9429, 0.4906, 0.4638], ["Ga", 0.6383, 0.1426, 0.9146], ["Ga", 0.9899, 0.9927, 0.6287], ["O", 0.8579, 0.6137, 0.8734], ["Ga", 0.6973, 0.9911, 0.5711], ["O", 0.7544, 0.036, 0.9505], ["O", 0.0165, 0.7149, 0.7106], ["O", 0.2824, 0.7378, 0.4726], ["Ga", 0.1607, 0.9014, 0.8912], ["O", 0.1797, 0.1451, 0.4519], ["O", 0.2399, 0.0566, 0.9617], ["P", 0.0682, 0.1305, 0.4822], ["Ga", 0.2301, 0.648, 0.9167], ["O", 0.6061, 0.9852, 0.62], ["Ga", 0.1825, 0.7148, 0.6984], ["Ga", 0.5377, 0.4707, 0.7097], ["P", 0.4111, 0.0153, 0.86], ["O", 0.3027, 0.8771, 0.5307], ["O", 0.9084, 0.3623, 0.7822], ["O", 0.8906, 0.2303, 0.7038], ["Ga", 0.3323, 0.2433, 0.5996], ["O", 0.5085, 0.9313, 0.6871], ["O", 0.0372, 0.0141, 0.9028], ["P", 0.3918, 0.6835, 0.7614], ["O", 0.9976, 0.6786, 0.9533], ["Ga", 0.3756, 0.9365, 0.7228], ["P", 0.0629, 0.3271, 0.5917], ["P", 0.0, 0.2813, 0.8058], ["P", 0.6853, 0.7643, 0.5154], ["O", 0.6378, 0.6381, 0.4321], ["Ga", 0.7372, 0.2727, 0.6918], ["O", 0.4186, 0.3695, 0.6869], ["O", 0.8759, 0.3712, 0.9941], ["O", 0.5651, 0.7645, 0.635], ["O", 0.4222, 0.0872, 0.8188], ["O", 0.598, 0.5151, 0.6565], ["P", 0.794, 0.7355, 0.8637], ["O", 0.3812, 0.3748, 0.9831], ["O", 0.0911, 0.7829, 0.5179], ["O", 0.182, 0.32, 0.704], ["O", 0.9307, 0.8577, 0.6572], ["O", 0.1441, 0.958, 0.6024], ["O", 0.7611, 0.541, 0.9558], ["P", 0.9008, 0.7812, 0.6955], ["O", 0.7939, 0.7551, 0.8159], ["O", 0.395, 0.665, 0.8983], ["Ga", 0.5916, 0.393, 0.6155], ["O", 0.1626, 0.2287, 0.5879], ["O", 0.4878, 0.4853, 0.4697], ["P", 0.5148, 0.8972, 0.6404], ["O", 0.732, 0.8041, 0.4734], ["O", 0.0928, 0.4436, 0.5666], ["O", 0.3353, 0.1464, 0.648], ["O", 0.3525, 0.1271, 0.5567], ["O", 0.7843, 0.6023, 0.5969], ["O", 0.1925, 0.7559, 0.8648], ["O", 0.8508, 0.861, 0.7315], ["O", 0.7506, 0.0636, 0.8744], ["O", 0.9873, 0.4216, 0.9124], ["P", 0.6128, 0.3899, 0.8684], ["O", 0.0167, 0.2563, 0.4911], ["O", 0.7658, 0.2778, 0.4665], ["Ga", 0.3576, 0.7393, 0.8492], ["O", 0.2262, 0.5953, 0.6639], ["O", 0.6189, 0.1155, 0.4341], ["Ga", 0.4912, 0.2355, 0.8063], ["O", 0.8223, 0.4354, 0.5415], ["O", 0.5019, 0.2684, 0.5946], ["O", 0.5563, 0.0051, 0.5343], ["O", 0.329, 0.3365, 0.4513], ["O", 0.7446, 0.8391, 0.5501], ["O", 0.662, 0.7389, 0.8802], ["Ga", 0.0406, 0.2435, 0.6817], ["Ga", 0.8043, 0.8964, 0.7844], ["O", 0.6038, 0.178, 0.6968], ["O", 0.0031, 0.1912, 0.9623], ["O", 0.4051, 0.6413, 0.8065], ["O", 0.2741, 0.0201, 0.8736], ["Ga", 0.5583, 0.6466, 0.9141], ["O", 0.2241, 0.5578, 0.9632], ["O", 0.1077, 0.2342, 0.7798], ["P", 0.1014, 0.3973, 0.8864], ["Ga", 0.8828, 0.3641, 0.492], ["Ga", 0.7756, 0.096, 0.8193], ["O", 0.5454, 0.7575, 0.5174], ["O", 0.4367, 0.9538, 0.4545], ["O", 0.3107, 0.4172, 0.6114]]}, "definitions": "The barrier for holes is the channel's valence edge less the insulator's, and that for electrons is the insulator's conduction edge less the channel's. By our own rule, the glass's valence edge passes over one filled level for every 20 anions, which in oxides usually puts it 0.2 to 0.7 eV under the highest, and with nitrogen can put it further. Its conduction edge passes over up to as many empty levels that are spread over fewer than ten atoms.", "notes_on_the_results": {"why_null": "Most of this design's stacks have no gap, so charge can cross their interfaces and pin the line-up. The mean barriers are left null, as are those of each stack with no gap."}, "run_times": ["r²SCAN and HSE06 on the channel's crystal in our DFT code (8 atoms): 26 s on 16 vCPUs (Intel Xeon).", "melt, quench and vibrations of the glass with PET-MAD, 6 runs (112 atoms): 981 to 3,037 s each on 4 vCPUs (AMD EPYC, Intel Xeon).", "r²SCAN relaxation of the glass in our DFT code, 6 runs (112 atoms): 212 to 988 s each on 16 vCPUs (AMD EPYC, Intel Xeon).", "levels of the glass in our DFT code, once with HSE06 and twice with dielectric-dependent PBE0, 6 runs (112 atoms): 324 to 990 s each on 16 vCPUs (AMD EPYC, Intel Xeon).", "melt and quench of the insulator on the channel with PET-MAD, 10 runs (233 atoms): 658 to 1,664 s each on 16 vCPUs (AMD EPYC, Intel Xeon).", "r²SCAN relaxation of the stack in our DFT code, 10 runs (233 atoms): 128 to 502 s each on 16 vCPUs (AMD EPYC, Intel Xeon)."]}